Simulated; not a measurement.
{"formula": "Y2Pt4AgAl3", "space_group": "P-4m2", "property": "Bader charges", "method": {"name": "r²SCAN, with Bader's analysis of the density", "program": "our DFT code", "known_error": "In our tests on over 100 crystals, our DFT code's and VASP's mean charges of an element differed by 0.01 e in the median, and by about 0.3 e at most, in perchlorates, where our DFT code's match a calculation with all the electrons."}, "notes": ["Sites are numbered by element in the order of the structure's list, and are given only where an element's atoms differ by 0.05 e or more.", "A Bader charge is not an oxidation state: in a salt it's usually smaller, and in an alloy it also counts how the atoms share the space.", "Our own script averages the atoms' charges, and gives any maximum of the density on a bond between two like atoms of a non-metal or metalloid to those atoms.", "Electrons between the atoms, as in an electride, count as an atom's unless the density has a maximum there.", "The values leave out spin–orbit coupling."], "values": {"mean_charges_e": {"Y": 1.84, "Pt": -2.17, "Ag": -0.38, "Al": 1.79}, "charges_of_unlike_sites_e": {"Pt1": -1.91, "Pt2": -1.91, "Pt3": -2.42, "Al1": 1.47, "Al2": 1.95}, "mean_basin_volumes_Å3": {"Y": 15.3, "Pt": 28.2, "Ag": 19.4, "Al": 7.6}}, "structure": {"cell": {"a": 4.048, "c": 11.323}, "sites": [["Y", "2g", 0, 0.5, 0.2539], ["Pt", "1a", 0, 0, 0], ["Pt", "1b", 0.5, 0.5, 0], ["Pt", "2g", 0, 0.5, 0.6596], ["Ag", "1c", 0.5, 0.5, 0.5], ["Al", "1d", 0, 0, 0.5], ["Al", "2g", 0, 0.5, 0.8736]], "relaxed_in": "r²SCAN", "starting_structure": "a calculated one from the Alexandria database"}, "ground_state": {"method": "r²SCAN", "program": "our DFT code", "energy_above_hull_meV_per_atom": 93, "magnetic_order": "none"}, "run_times": {"this_property": ["Our DFT code, r²SCAN single point with Bader charges (10 atoms, 432 k-points): 41 s on 4 vCPUs (Intel Xeon)."]}}